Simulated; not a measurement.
{"formula": "ScRh2Al", "space_group": "Fm-3m", "property": "surface energy and work function", "of": {"face": "(1 0 0)", "termination": "half a plane of Rh, with ScAl at 1.55 Å beneath it as cut"}, "method": {"name": "r²SCAN on a slab", "program": "dft", "known_error": "In our r²SCAN tests, work functions were 0.2 eV too low on average and up to 0.7 (37 faces of 16 crystals), and five elements' mean surface energies within 21% of measurement; compounds' are untested."}, "notes": ["The surface stress is rough: in our test on one face of a metal, it went from 0.8 to 1.9 N/m with the mesh and the thickness.", "The cut leaves half of one plane on each side, and a face that ends in a whole plane can have very different values.", "The cut breaks 20.9 Rh–Al (2.68 Å), 20.9 Rh–Rh (3.09 Å), 20.9 Sc–Rh (2.68 Å) and 10.5 Sc–Al (3.09 Å) bonds per nm², for the two new faces together.", "The slab is bare and stoichiometric. A learned potential (PET-OMat) chose its cut and starting positions, from which r²SCAN relaxed it. A reconstruction may have been missed, and no other thickness was tried."], "structure": {"cell": {"a": 6.184}, "sites": [["Sc", "4a", 0, 0, 0], ["Rh", "8c", 0.25, 0.25, 0.25], ["Al", "4b", 0.5, 0.5, 0.5]], "relaxed_in": "r²SCAN", "starting_structure": "a calculated one from the Open Quantum Materials Database", "slab": {"atoms": 40, "thickness_A": 15.5, "surface_cell": {"a": 6.18, "b": 6.18, "gamma": 90.0}}}, "values": {"surface_energy_J_per_m2": 2.27, "work_function_eV": 3.67, "tensile_surface_stress_averaged_over_directions_N_per_m": 2.0, "outer_atoms_move_out_from_slab_middle_A": {"Rh": -0.26}}, "ground_state": {"method": "r²SCAN", "program": "dft", "energy_above_hull_meV_per_atom": 0, "magnetic_order": "none"}, "notes_on_the_results": {"notes": ["Another cut of this face gives 2.5 J/m², as the mean of its two sides."]}, "run_times": {"this_property": ["The learned potential PET-OMat, first guess at the structure, which DFT may not use (4 atoms): 19 s on 4 vCPUs (AMD EPYC).", "The learned potential PET-OMat, screening and relaxations of candidate slabs, 3 runs (at most 112 atoms): from 20 s (1 face) to 53 s (8 faces) on 16 vCPUs, summing to 1.7 min.", "r²SCAN relaxation in a fixed cell, 5 runs (cell with vacuum): from 19 s (28 atoms, 54 k-points, 4 steps) to 64 s (32 atoms, 45 k-points, 6 steps) on 16 vCPUs, summing to 2.7 min.", "r²SCAN single point, 5 runs: from 17 s (28 atoms, 117 k-points, cell with vacuum) to 92 s (32 atoms, 104 k-points, cell with vacuum) on 16 vCPUs, summing to 3.1 min.", "r²SCAN single point, 5 runs: from 61 s (4 atoms, 3,211 k-points) to 1.9 min (4 atoms, 3,510 k-points) on 4 vCPUs (Intel Xeon), summing to 7.1 min.", "Together these used 2.5 vCPU-hours.", "These runs were for 5 cuts of its faces together."]}}